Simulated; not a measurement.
{"formula": "K3Ac2PuSe6", "space_group": "C2/m", "property": "band gap", "method": {"name": "HSE06, without phonons or spin–orbit coupling", "program": "dft", "known_error": "We have no test on such magnets, and in our tests on four magnetic dioxides of actinides HSE06 missed the measured gap by 0.3 eV on average."}, "notes": ["The least direct gap is taken within one spin.", "Spin–orbit coupling, which is left out, splits a partly filled f shell, and may change this gap markedly.", "Coordinates of k are in the reciprocal axes of the conventional cell.", "The remaining notes are on the crystal's structure and ground state.", "A partly filled 5f shell has several states in r²SCAN, and a calculation can end in one that is up to 0.1 eV per atom above the lowest, with another gap and another ranking of the magnetic orders.", "r²SCAN puts the filled 5f levels of plutonium too high and the empty ones too low, so the real gap may be much wider than r²SCAN's.", "r²SCAN+rVV10 can choose the wrong magnetic order, or give one to a crystal that really has none."], "caution": "The crystal's structure or ground state is in some doubt; see the notes after the results.", "structure": {"cell": {"a": 7.754, "b": 13.387, "c": 7.984, "beta": 108.89}, "sites": [["K", "2a", 0, 0, 0], ["K", "4g", 0, 0.3322, 0], ["Ac", "4h", 0, 0.1665, 0.5], ["Pu", "2d", 0, 0.5, 0.5], ["Se", "4i", 0.2526, 0, 0.7179], ["Se", "8j", 0.2329, 0.3402, 0.7184]], "relaxed_in": "r²SCAN+rVV10", "starting_structure": "a calculated one from the Alexandria database"}, "values": {"band_gap_eV": 2.66, "gap_type": "indirect", "valence_top_at": "Γ", "conduction_bottom_at": "zone-boundary point k = (0, 1, 0)", "least_direct_gap_eV": 2.93, "least_direct_gap_at": "Γ", "band_gap_with_spin_orbit_eV": null}, "ground_state": {"method": "r²SCAN+rVV10", "program": "dft", "energy_above_hull_meV_per_atom": 8, "band_gap_eV": 1.0, "band_gap_with_spin_orbit_eV": 0.88, "magnetic_order": "ferromagnetic", "kind_of_order_is_decided_in_this_method": false}, "notes_on_the_results": {"notes": ["Both edges belong to the majority spin.", "HSE06 with spin–orbit coupling isn't set up here for magnets. The change that the coupling makes in r²SCAN+rVV10 would leave a gap of 2.54 eV, but what it does to this partly filled shell there needn't hold in HSE06.", "The remaining notes are on the crystal's structure and ground state.", "The ground state's moments on plutonium are the spins alone, without the orbital moments that spin–orbit coupling brings. The real moments on plutonium, and their order, may be quite different, or they may vanish.", "The magnetic order is undecided, since the lowest states are too close to rank with confidence."]}, "run_times": {"this_property": ["HSE06 single point with band energies, 2 runs (12 atoms, 18 k-points, bands at 6 k-points, spin-polarised): 8.8 to 12 min each on 32 vCPUs (Intel Xeon).", "PBEsol+U single point, 2 runs (12 atoms, 8 k-points, spin-polarised): 25 to 54 s each on 4 vCPUs (Intel Xeon).", "PBEsol+U search for the lowest filling of the orbitals (12 atoms, 8 k-points, spin-polarised, light settings): 2.5 min on 4 vCPUs (Intel Xeon).", "Together these used 11 vCPU-hours."]}}